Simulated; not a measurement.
{"formula": "Nb5W4Rh", "space_group": "P4/mmm", "property": "plasma frequency and Fermi velocity", "method": {"name": "r²SCAN", "program": "The DFT code and BoltzTraP2 26.3.1", "known_error": "In our tests on 28 metals, its plasma frequencies missed the measured ones by 13% in the median and were mostly too high, most of all in the magnets Fe and FeSn, at 1.7 and 2.6 times the measured."}, "notes": ["BoltzTraP2 interpolated the bands from 1965 irreducible k-points. The sums over the Fermi surface are at 300 K, without spin–orbit coupling. The plasma frequency is Drude's, unscreened. All electrons are taken to have one mean free path λ, which isn't calculated. Correlations that make electrons heavier are left out."], "values": {"plasma_frequency_eV": 4.96, "rms_fermi_velocity_1e5_m_per_s": 5.19, "resistivity_times_mean_free_path_1e-16_ohm_m2": 11.9, "lowest_plasma_frequency_eV": 4.25, "highest_plasma_frequency_eV": 5.28, "resistivity_times_mean_free_path_along_best_axis_1e-16_ohm_m2": 10.4, "resistivity_times_mean_free_path_along_worst_axis_1e-16_ohm_m2": 16.5}, "structure": {"cell": {"a": 3.228, "c": 16.021}, "sites": [["Nb", "1a", 0, 0, 0], ["Nb", "2g", 0, 0, 0.2023], ["Nb", "2g", 0, 0, 0.4003], ["W", "2h", 0.5, 0.5, 0.1003], ["W", "2h", 0.5, 0.5, 0.3033], ["Rh", "1d", 0.5, 0.5, 0.5]], "relaxed_in": "r²SCAN", "starting_structure": "a calculated one from the Alexandria database"}, "ground_state": {"method": "r²SCAN", "program": "dft", "energy_above_hull_meV_per_atom": 54, "magnetic_order": "none"}, "notes_on_the_results": {"notes": ["The plasma frequency is 5.28 eV in the ab plane and 4.25 along c, with a root mean square of 4.96. On their own k-mesh, these sums have 0.58 states per eV and atom at the Fermi level.", "The resistivity times λ is 10.4 × 10⁻¹⁶ Ω m² in the ab plane and 16.5 along c, with a harmonic mean of 11.9."]}, "run_times": {"this_property": ["r²SCAN single point with band energies (10 atoms, 288 k-points, bands at 56 k-points): 20 s on 4 vCPUs (AMD EPYC).", "r²SCAN single point with band energies, 9 runs (10 atoms, 288 k-points): from 9 s (bands at 132 k-points) to 28 s (bands at 982 k-points) on 16 vCPUs (AMD EPYC), summing to 2.6 min.", "BoltzTraP2, band interpolation and Boltzmann transport, 5 runs (10 atoms): from 7 s (14 bands, 56 irreducible k-points) to 32 s (14 bands, 1,965 irreducible k-points) on 4 vCPUs (AMD EPYC), summing to 64 s.", "Together these used 48 vCPU-minutes."]}}